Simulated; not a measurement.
{"fragment": "Hf(MeCp)2(CH3)", "formula": "HfC13H17", "abbreviations": {"MeCp": "methylcyclopentadienyl, C6H7"}, "face": "HfSi(210)", "about": "Part of a network of reactions for the thermal atomic layer deposition of HfSi on itself. The slab was cut from the crystal at rev-vdW-DF2's lattice (a = 6.878, b = 3.778, c = 5.234 Å), and is 6.0 Å thick, with its lowest 42% of atoms held and Si outermost. In rev-vdW-DF2 it had the lowest surface energy of 39 endings of 9 low-index faces that aren't polar, each in its smallest cell, at chemical potentials midway between those of the film's equilibria with its two neighbouring solids. In rev-vdW-DF2's tests of this slab with Cl, CO and an adatom, a finer k-mesh than the energies' moved an energy of adsorption by up to 0.004 eV (0.2%), a wider cell (where the site was the same) by 0.009 eV (0.5%), and more held layers by 0.07 eV (4.1%), where the percentages are of those energies' mean size.", "method": "Plane-wave PAW DFT. rev-vdW-DF2 made the structures and vibrations, from starts that learned potentials proposed, and r²SCAN+rVV10, optB88-vdW and RPBE are single points on those structures. optB88-vdW is close kin to rev-vdW-DF2, so their agreement shows little, and RPBE has no dispersion, so it binds large fragments too weakly. A star marks what is adsorbed. Each fragment is alone in its cell on a clean face, where a film that grows is crowded and rough. Energies are electronic, with no zero-point energy unless they say so. The slab is Hf48Si48, with its lowest 40 atoms held, in a cell of 2.14 nm² by 25 Å, with a dipole correction. Its k-mesh is 2×2 shifted for structures and 2×2 shifted for energies, which are extrapolated from a Gaussian smearing of 0.2 eV. Each energy had a search for lower electronic states. rev-vdW-DF2's also tested for a magnet, and the other methods have spin only where it found one. Free molecules and solids were relaxed in rev-vdW-DF2 too, in cells and meshes of their own, and each method has one cutoff for them and the slab. Atoms count as bonded within 1.22 times the sum of their covalent radii plus 0.1 Å, and hollows of different stacking aren't told apart. Wavenumbers are with the slab held still, so by the reduced mass the stretch of a bond to one of its atoms is too low, by up to about half where that atom is much the lighter.", "search": "The learned potential PET-MAD relaxed 112 starts, which were made by docking it at random sites. It then tried 96 changes to the lowest. Another learned potential relaxed 144 more starts. DFT relaxed 5 of the proposed structures. Its state came from none of those searches' starts, but from a second search or a saddle's descent.", "known_errors": ["Against 9 binding energies of H, O and small molecules on Ru, Rh and Ir, derived from measurements, the mean absolute error was 0.33 eV (29% of the mean size) in rev-vdW-DF2, 0.49 (43%) in r²SCAN+rVV10, 0.33 (29%) in optB88-vdW and 0.29 (25%) in RPBE. In rev-vdW-DF2, all of them were too strong. RPBE's error is mostly that of NH₃ and two alkanes, which it binds too weakly or not at all. In rev-vdW-DF2, 7 differences between them of over 0.2 eV (0.61 on average) were 25% off, and 100% had the right sign. So rev-vdW-DF2 missed our pass mark (0.2 eV and 25%, with differences under 50% off and 85% right in sign). Trends between faces are barely tested. No measured case had a halogen, a precursor or a large ligand, or was on Mo or a compound.", "In all 26 whole reactions that were checked against tabulated enthalpies (of metal halides, carbonyls and RuO₄), all four methods put the way from the gaseous precursor to the film too far uphill, by a mean 1.6 to 1.9 eV a molecule (47% to 57% of the mean size). Their spread doesn't show this error, and how it's shared among the steps is unknown.", "A random 75 early fragments were searched again, about three times as hard and from another seed. In rev-vdW-DF2 that found a state over 0.1 eV lower (3% of a mean formation energy) in 6 of them, by at most 0.8 eV. The larger ones among them had had about 50 to 65 starts on PET-MAD, where later ones have 112."], "first_starts_that_became_something_else_on_PET-MAD": {"HfH(cyclo[C(CH3)CCHCHCH])(MeCp)(CH3)*": 1}, "formation_energy_eV": {"reaction": "Hf(solid) + 13 CH4(g) → Hf(MeCp)2(CH3)* + 17.5 H2(g)", "rev-vdW-DF2": 9.65, "r²SCAN+rVV10": 10.99, "optB88-vdW": 9.53, "RPBE": 13.87, "range": "4.34 eV, 39% of their mean size (1.46 eV without RPBE)", "signs": "agree"}, "in_rev-vdW-DF2": {"bonded": "Hf to 3 Hf and 2 Si; C to 1 Hf (×3); H to 1 Hf (×2)", "bonds_to_the_slab_Å": {"Hf1–Si(s)": [2.68, 2.76], "Hf1–Hf(s)": [3.29, 3.56, 3.68], "C2–Hf(s)": [2.45], "H4–Hf(s)": [2.17], "C11–Hf(s)": [2.77], "H12–Hf(s)": [2.27], "C30–Hf(s)": [2.51]}, "own_bonds_Å": {"Hf1–C2": 2.38, "Hf1–C10": 2.64, "C6–C10": 1.5, "Hf1–C11": 2.49, "C10–C11": 1.43, "Hf1–C13": 2.47, "C11–C13": 1.44, "Hf1–C15": 2.52, "C13–C15": 1.41, "Hf1–C17": 2.6, "C10–C17": 1.42, "C15–C17": 1.42, "C19–C23": 1.49, "Hf1–C24": 2.48, "C23–C24": 1.42, "Hf1–C26": 2.83, "C24–C26": 1.44, "C26–C28": 1.41, "C23–C30": 1.42, "C28–C30": 1.43}, "bader_charge_e": -0.08, "bader_charges_e": {"Hf1": 1.74, "C2": -0.57, "C6": 0.02, "C10": -0.1, "C11": -0.3, "C13": -0.18, "C15": -0.13, "C17": -0.14, "C19": 0.03, "C23": -0.01, "C24": -0.26, "C26": -0.17, "C28": -0.11, "C30": -0.25}, "work_function_eV": {"clean": 4.4, "with_it": 3.69}, "d_band_centre_of_the_bonded_atoms_when_clean_eV": 1.39, "largest_move_of_a_slab_atom_Å": 0.2, "wavenumbers_cm-1": "41 48 65 78 89 95 103 112 127 135 147 167 178 200 216 248 254 283 291 296 319 330 344 346 365 482 572 584 595 597 615 628 644 667 690 744 774 809 821 829 844 886 899 930 936 949 964 993 1000 1009 1016 1021 1029 1055 1061 1167 1196 1205 1220 1239 1331 1334 1344 1351 1361 1365 1365 1374 1390 1414 1422 1433 1436 1446 1458 1469 2617 2788 2879 2918 2924 2964 2973 2991 3015 3017 3023 3058 3075 3114 3134 3153 3183", "poses_and_their_eV_above_it_on_the_structures_mesh": [["Hf to 3 Hf and 2 Si; C to 1 Hf (×3); H to 1 Hf (×2)", 0.0], ["Hf to 1 Hf and 1 Si; C to 1 Hf; H to 1 Hf (×2)", 0.1], ["Hf to 2 Hf and 2 Si; C to 1 Hf (×3); H to 1 Hf (×3)", 0.12], ["Hf to 1 Hf and 1 Si; C to 1 Hf; H to 1 Hf (×2)", 0.19]], "structure_Å": "Hf1 0.00 0.00 1.77; C2 2.11 -1.03 2.15; H3 2.91 -0.41 2.58; H4 2.64 -1.92 1.68; H5 1.62 -1.56 2.99; C6 -2.64 1.89 3.72; H7 -2.95 1.18 4.49; H8 -2.80 2.91 4.12; H9 -3.29 1.79 2.84; C10 -1.19 1.73 3.36; C11 -0.53 2.38 2.28; H12 -0.98 3.25 1.76; C13 0.89 2.20 2.45; H14 1.67 2.69 1.87; C15 1.08 1.38 3.58; H16 2.04 1.05 3.98; C17 -0.20 1.08 4.13; H18 -0.38 0.49 5.03; C19 0.19 -4.11 3.01; H20 0.62 -3.96 4.01; H21 -0.12 -5.17 2.93; H22 1.00 -3.96 2.28; C23 -0.96 -3.19 2.76; C24 -1.03 -1.81 3.11; H25 -0.41 -1.39 3.91; C26 -2.32 -1.31 2.72; H27 -2.77 -0.37 3.00; C28 -3.03 -2.38 2.15; H29 -4.10 -2.36 1.91; C30 -2.20 -3.54 2.18; H31 -2.56 -4.58 2.06; Si(s) -0.01 0.31 -0.90; Hf(s) -2.57 -0.57 -0.80; Hf(s) -1.36 2.52 -0.36; Hf(s) 2.34 -1.06 -0.29; Si(s) -0.22 -2.04 -0.09; Hf(s) -2.18 -3.82 -0.31"}, "run_times": ["a search for a fragment's poses with the learned potential PET-MAD (127 atoms): 1,501 s on 16 vCPUs (Intel Xeon).", "relaxations with a learned potential, and not DFT (127 atoms): 35 s on one shared H100.", "rev-vdW-DF2 relaxation of a slab, 6 runs (96 to 127 atoms): 89 to 1,356 s each on 16 vCPUs (AMD EPYC, Intel Xeon).", "rev-vdW-DF2 single point on a slab, with a search for lower electronic states, 3 runs (96 to 127 atoms): 130 to 546 s each on 16 vCPUs (AMD EPYC, Intel Xeon).", "r²SCAN+rVV10 single point on a slab, with a search for lower electronic states, 2 runs (96 to 127 atoms): 276 to 327 s each on 16 vCPUs (AMD EPYC, Intel Xeon).", "optB88-vdW single point on a slab, with a search for lower electronic states, 2 runs (96 to 127 atoms): 138 to 316 s each on 16 vCPUs (Intel Xeon).", "RPBE single point on a slab, with a search for lower electronic states, 2 runs (96 to 127 atoms): 66 to 109 s each on 16 vCPUs (AMD EPYC, Intel Xeon).", "rev-vdW-DF2 force constants of an adsorbate by finite differences in the DFT code, 6 runs (127 atoms): 1,503 to 3,403 s each on 16 vCPUs (AMD EPYC, Intel Xeon)."]}